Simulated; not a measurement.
{"film": "amorphous In–Si oxide (In:Si = 14:1)", "defect": "an oxygen vacancy", "series": "Oxygen vacancies in amorphous In–Si oxide (In:Si = 14:1), from site to site", "method": "Plane-wave PAW DFT in our DFT code, at the one k-point (¼, ¼, ¼) and at the film's own fixed lattice. r²SCAN found the structures, with the middle of a smooth cutoff at 330 eV in the searches and then at 540 eV. HSE06, DD-PBE0 and HISS are single points at those structures, at 510 eV. DD-PBE0 has 1/ε∞ = 0.252 of exact exchange, by the film's calculated ε∞, and HISS is a double range-separated hybrid. An even number of electrons was relaxed without spin, and then tested for a lower magnetic state in r²SCAN, but in the hybrids only at saddles with a narrow gap. \"HSE06, relaxed\" is no single point, but has each structure converged again in HSE06. At each charge DFT relaxed starting structures about the site, and for a full shell that stayed there a learned potential proposed more. The lowest form at the site was taken, which needn't be the lowest in the cell. Where hops were searched, it then settled, step by step, into any lower minimum that it reaches with its electrons kept, either over less than 0.2 eV or, if that minimum is no hop away, by a way no higher than its lowest hop. Values are for the settled form unless they say otherwise. A vacancy lies at that O site of the perfect film which is left over when all O are matched to those by the least movement, so it can move while trapped electrons stay on some of the same metals. An ionised one often settles at another site, and its main level then includes that move. Annealing, which wasn't done, would let an ionised one find lower sites and the glass close up further about it, and so raise its levels. Where no other start held two electrons, some moved metals or an O by 1 to 3 Å to make room for them, and how fast such a form arises is unknown. A formation energy has the Fermi level at the conduction edge, counts O from ½O₂ and H from ½H₂ at rest, and has Kumagai and Oba's correction for a charge's images. A level (q/q′) is the Fermi level at which those charges tie. Levels are counted from the same method's conduction edge in the perfect cell, with its atoms at rest, so a negative one is in the gap and a positive one in the band. That edge is at Γ, from a 2×2×2 mesh. Electrons that spread over more than a quarter of the atoms are the band's, and give no value. Atoms' shares and charges, lengths and harmonic wavenumbers are r²SCAN's. A free energy adds the ideal gas and three modes for each atom that comes or goes, and no other change in the film's vibrations or edges. To see whether the glass itself had relaxed, each full shell's form was undone, with any missing O put back in the best of up to 25 holes. A form one hop away wasn't, and may include such a gain. It's the end of one of the lowest few hops, and others may end lower. A metal counts as bonded to O and to H within 2.65 and 2.45 Å for In and 2.15 and 1.95 Å for Si. A bond to O is broken or made if it passes that by 0.15 Å on both sides. Coordinates are in Å from the O, the vacant site, the H or the middle of two H.", "film's_making": "The film is modelled by 6 cubic and periodic cells of 152 atoms, with no surface and no hydrogen of their own. They're fully oxidised (In at +3, Si at +4), so no cation dopes them, and they have no carriers. A learned potential cooled each from a melt, at 30 K/ps from 1,900 to 700 K, at no pressure. Its cations began mixed at random, and cells so small can't show whether they would separate. 1 more of this film's cells was dropped for beginning to crystallise. r²SCAN relaxed the cells to zero pressure, though a cube keeps a shear stress, mostly of 1 to 2 GPa, and aged them: it put a vacancy (neutral, and +2) or a proton at each O, or a hydride beside each metal atom, relaxed, undid that and relaxed again, and kept forms that were over 0.04 eV lower with no O–O or metal–metal bond. A wider search can still find lower ones. A sputtered or ALD film isn't made so, and its structure may differ.", "known_errors": "A random sample of defects was repeated, across some tens of amorphous oxides of In or Sn with various other cations. At the same structures, 34 r²SCAN levels differed in VASP by 0.03 eV, and 70 formation energies by 0.05 (root mean squares; 2 and 4% of the gap). From each method's conduction edge, 136 levels lay on average 0.53 eV higher in r²SCAN than in the RPA with G₀W₀'s edge, and 0.38 higher in HSE06 (20 and 14% of G₀W₀'s gap). DD-PBE0's and HISS's differed from the RPA's by 2 and 4% of it (root mean squares), though their gaps are 19 and 23% wider. None of those was a one-electron level, or that of a hydroxyl's own search. The following tests are of the same methods in amorphous In–Ga–Zn oxides, and not in this film. At 34 sites r²SCAN's search was repeated with twice the effort and another seed. Of their 60 forms, 49 kept their energy within 0.05 eV. Seven came out lower, by up to 0.4 eV (about 30% of r²SCAN's gap), and four higher, by up to 0.75. Forms in five compositions were relaxed again in cells eight times as large, in r²SCAN at the lower cutoff and with no new search. Some bare vacancies then gave their electrons to the band, and fell by 0.4 to 1.5 eV (30% of r²SCAN's gap or more), so the small cell can hold forms that a film wouldn't. They were all three neutral ones whose filled level lay within 0.3 eV of the conduction edge, three of 13 from there to 0.7, and seven of nine at +1 within 0.6, but none of 13 deeper forms. With electrons kept at the defect, 39 levels moved by 0.05 eV (root mean square; 4% of that gap), and 81 formation energies by 0.06, but 20 others, in which more than five atoms move over 0.5 Å, by 0.18 (15%). Where the ionised vacancy barely stays at its site, how far it settles depends on the search. ", "lab_check": "Nothing that this method gives for defects in this film has been checked against measurements. Against six measured amorphous oxides with Sn or Mg, HSE06's gaps were on average 31% too narrow, and HISS's and DD-PBE0's 12 and 15% off (root mean squares). What follows is of the same method in oxides of In, Ga and Zn alone. We found no measured thermodynamic level or formation energy of this defect in an amorphous film, so those and their trends with composition are unchecked. In crystalline ZnO, each method makes the vacancy deep, with no stable +1 charge, as is observed. Its filled level's depth there was 32% (1.0 eV) less than its absorption peak's energy in HSE06, which misses our bar of 0.8 eV, and 9 to 11% less in DD-PBE0 and HISS. With no bar set, 53 neutral vacancies' filled levels in amorphous InGaZnO₄ were compared with the mean optical depths of states in two sorts of transistor, which were put down to vacancies only by comparison with DFT. On average HSE06's were 17 and 31% too shallow, DD-PBE0's 36 and 13% too deep, and HISS's within 15%. HSE06's gap of amorphous InGaZnO₄ is 21% under measured ones, and DD-PBE0's and HISS's are 8 to 9% over.", "cell": {"atoms": "In56 Si4 O92", "side_Å": 12.56, "film's_density_g/cm³": 6.66}, "site": "cell 1, site 74 (In4), an O that was chosen at random, apart from its cell's others, but its defect then led to a lower form of the cell, in which it needn't be a typical one", "that_O_in_the_perfect_film": {"its_metals_(and_how_many_O_each_has)": "In at 2.05 Å (6 O), In at 2.11 Å (5 O), In at 2.24 Å (6 O), In at 2.39 Å (5 O)", "Bader_charge_e": -1.26, "electron's_potential_energy_over_the_mean_at_O_eV": -0.12, "atoms_within_3.5_Å_xyz": "O 0.00 0.00 0.00; In -0.40 -1.97 -0.38; In -0.80 1.68 -0.98; In -0.49 0.48 2.13; In 2.17 -0.72 0.69; O 0.57 -1.52 1.89; O -0.22 2.31 1.00; O 0.52 -1.52 -2.38; O 2.71 1.29 -0.01; O -2.80 1.25 -1.26; O 0.29 1.87 -2.78; O -2.04 -2.07 -1.78; O 1.28 -3.24 -0.25"}, "cell's_gap_eV": {"r²SCAN": 1.07, "HSE06": 2.05, "DD-PBE0": 2.76, "HISS": 3.02, "HSE06, relaxed": 2.08}, "calculated_static_permittivity_in_the_correction": 15.2, "charges": [{"charge": "+2", "starting_structures": "22, of which 22 went to another place or bonding", "has_settled_at_another_O_site": {"its_metals_(and_how_many_O_each_has)": "In at 2.06 Å (5 O), In at 2.15 Å (5 O), In at 2.27 Å (6 O), In at 2.51 Å (6 O)", "Bader_charge_e": -1.27, "electron's_potential_energy_over_the_mean_at_O_eV": 0.3}, "from_the_chosen_site_Å": 2.49, "film's_change": {"furthest_move": "O by 2.23 Å", "move_over_0.5_Å": "3 O", "bonds_broken": "3 In–O", "bonds_made": "5 In–O"}, "atoms_within_3.5_Å_xyz": "O 0.63 -1.06 -0.99; In 0.01 -1.60 1.04; O -1.31 0.28 1.38; O -0.55 1.39 -1.65; In 1.64 0.84 -1.30; In -1.28 2.09 0.27; In -0.99 -0.50 -2.36; O 0.80 2.56 1.13; O 2.98 0.89 0.27; O 2.25 -1.94 1.03; O -2.02 -2.16 -1.49; O 0.21 -1.48 3.15", "formation_energy_eV": {"r²SCAN": 0.92, "HSE06": 1.02, "DD-PBE0": 1.66, "HISS": 2.12, "HSE06, relaxed": 1.09}, "of_which_the_images'_correction_in_r²SCAN_eV": 0.33}, {"charge": "+1", "starting_structures": "3, of which 3 gave electrons to the conduction band", "no_form": "r²SCAN found none here, and the hybrids weren't tried."}, {"charge": "0", "starting_structures": "34, of which 20 gave electrons to the conduction band", "trapped_electrons": {"of_the_highest_filled_level": "In with 4 O has 22% (and gains 0.77 e), In with 5 O has 11% (and gains 0.35 e)", "closest_of_those_metals": "In–In at 3.12 Å, against 3.51 in the perfect film"}, "film's_change": {"furthest_move": "O by 2.15 Å", "move_over_0.5_Å": "6 O", "bonds_broken": "6 In–O", "bonds_made": "9 In–O"}, "atoms_within_3.5_Å_xyz": "In -0.56 -1.62 -0.20; O 1.57 1.08 -0.49; In -0.54 1.70 -1.07; In -0.87 0.52 2.05; O -0.39 2.20 0.96; In 2.26 -0.73 0.71; O 0.53 -1.43 -2.20; O 1.23 -2.71 0.73; O -2.59 1.19 -1.24; O -2.06 -2.00 -1.73; O 1.13 0.97 3.08; In 1.87 2.44 1.52", "trapped_electrons'_Kohn–Sham_level_eV": {"r²SCAN": -0.57, "HSE06": -1.1, "DD-PBE0": -1.77, "HISS": -1.65, "HSE06, relaxed": -1.12}, "formation_energy_eV": {"r²SCAN": 3.21, "HSE06": 2.99, "DD-PBE0": 3.01, "HISS": 3.44, "HSE06, relaxed": 2.99}}], "level_(+2/0)_from_the_conduction_edge_eV": {"r²SCAN": 1.15, "HSE06": 0.99, "DD-PBE0": 0.68, "HISS": 0.66, "HSE06, relaxed": 0.95}, "stable_charge_at_the_conduction_edge,_before_any_hop": {"r²SCAN": "+2", "HSE06": "+2", "DD-PBE0": "+2", "HISS": "+2", "HSE06, relaxed": "+2"}, "those_methods_agree_on_it": true, "notes": ["Adding this defect and undoing it lowered the cell by 0.10 eV in r²SCAN, so the search began again from the lower cell, in which the chosen O may have moved, and all values are counted from that.", "At charge 0, r²SCAN's search found a way under 0.2 eV high on which it gives electrons to the conduction band."], "note_on_the_runs": "A run of rough relaxations has up to four, with the time of all and the steps of the longest.", "run_times": ["rough r²SCAN relaxations of a search, in our DFT code, 63 runs (151 to 152 atoms): 55 to 2,207 s each on 4 vCPUs (AMD EPYC, AMD EPYC 9755, Intel Xeon).", "relaxations with a learned potential, and not DFT, 2 runs (151 atoms): 5 to 6 s each on one shared H100.", "r²SCAN relaxation and single point, in our DFT code, 4 runs (151 to 152 atoms): 135 to 214 s each on 8 vCPUs (AMD EPYC).", "single points in HSE06, DD-PBE0, HISS, with the search for lower states, in our DFT code, 3 runs (151 to 152 atoms): 34 to 35 s each on one H100.", "HSE06 relaxation and single point, in our DFT code, 3 runs (151 to 152 atoms): 19 to 23 s each on one H100.", "the molecule O₂ in each method, in our DFT code (2 atoms): 72 s on one H200.", "r²SCAN force constants by finite differences, in our DFT code (152 atoms): 397 s on 8 vCPUs (Intel Xeon).", "single points in r²SCAN, HSE06, DD-PBE0, HISS, with the search for lower states, in our DFT code (152 atoms): 98 s on one H100.", "single points in HSE06, with the search for lower states, in our DFT code (152 atoms): 33 s on one H100."]}